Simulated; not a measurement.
{"formula": "MgIn2S4", "space_group": "Fd-3m", "property": "point defect", "of": {"defect": "interstitial H"}, "method": {"name": "DD-RSH-CAM supercell at one k-point, with the atoms held where r²SCAN left them after a search in PBEsol, and corrected for its size", "program": "VASP 6.6.1, with our DFT code for the band gap and the permittivities, and pydefect 0.10.1 for the correction", "known_error": "Hydrogen's levels were 0.13 eV from measured ones on average in eight semiconductors."}, "notes": ["Charges from +1 to −1 were calculated, in a supercell of 56 atoms whose images lie 10.8 Å apart. There, at one mean-value k-point, away from Γ, VASP relaxed ten defect structures with PBEsol, and then, with r²SCAN, the best at each charge that the defect held. A relaxation stops, often at its first step in the second functional, once it is predicted to gain under 4 meV more in the first or 8 meV in the second, and that gain is counted. One that runs out of steps may have up to 50 meV left. The size correction (after Kumagai and Oba) uses a static permittivity of 11.4.", "VASP then ran DD-RSH-CAM on four of the defect's structures and on the perfect cell, with the atoms held. Those are the states that were stable in r²SCAN or might become so, and the hybrid hasn't tested any other charge. The valence-band top is the perfect cell's highest level, moved by r²SCAN's step from its k-point to the true top, and the gap of 3.3 eV is DD-RSH-CAM's by our DFT code. DD-RSH-CAM's share of exact exchange falls from 100% at short range to 18% at long range, which is the inverse of the crystal's electronic permittivity, and is half way between at 0.4 Å.", "Only its likeliest places were calculated, so a lower one may have been missed. Only the nearest neighbours are listed, so longer bonds may be left out.", "The remaining notes are on the crystal's structure and ground state.", "The gap in r²SCAN is typically 20 to 30% too narrow, by our tests."], "caution": "The crystal's structure or ground state is in some doubt; see the notes after the results.", "values": {"host_band_gap_eV": 3.33, "stable_charges": [1, -1], "transition_levels": [{"charges": "+1/-1", "above_valence_band_eV": 2.64, "below_conduction_band_eV": 0.68}]}, "structure": {"origin_choice": 2, "cell": {"a": 10.8}, "sites": [["Mg", "8a", 0.125, 0.125, 0.125], ["In", "16d", 0.5, 0.5, 0.5], ["S", "32e", 0.257, 0.257, 0.257]], "relaxed_in": "r²SCAN", "starting_structure": "a calculated one from the Materials Project"}, "ground_state": {"method": "r²SCAN", "program": "our DFT code", "energy_above_hull_meV_per_atom": 0, "magnetic_order": "none"}, "notes_on_the_results": {"notes": ["As the Fermi level rises through the gap, the defect's charge goes from +1 to −1. (+1/−1) lies 2.64 eV above the valence-band top and 0.68 eV below the conduction-band bottom. It takes more than one electron at once (negative U), and there the charge 0 lies 0.41 eV higher.", "Counting from the valence-band top, the study from r²SCAN's energies, in HSE06's gap of 2.7 eV, has (+1/−1) at 2.26 eV. That puts (+1/−1) 0.49 eV below HSE06's conduction-band bottom.", "At a charge of +1, it has 1 S at 1.32 Å. At a charge of −1, it has 2 Mg at 1.89 Å.", "The remaining notes are on the crystal's structure and ground state.", "Only estimates put some other structures of this formula higher, so one may still be lower. They rest partly on a stored DFT result in our DFT code's r²SCAN+rVV10, shifted by a fit to the scale of our DFT code's r²SCAN, and partly on a structure that a learned potential relaxed, and DFT didn't."]}, "run_times": {"this_property": ["Our DFT code, r²SCAN DFPT permittivity and Born charges with their ground state (14 atoms, 4×4×4 k-mesh, further k-points of its own for the field's response): 12 s on 16 vCPUs (AMD EPYC).", "Our DFT code, RPA@r²SCAN dielectric matrix at one q-point with its ground state (14 atoms, 1 k-point, 1,314 empty bands, 150 eV screening cutoff): 23 s on 16 vCPUs (Intel Xeon).", "Our DFT code, DD-RSH-CAM single point (14 atoms, 3×3×3 k-mesh): 14 s on 16 vCPUs (Intel Xeon 6975P-C).", "Our DFT code, DD-RSH-CAM's screened stand-in single point with band energies (14 atoms, 3×3×3 k-mesh, bands at 1 k-point): 25 s on 16 vCPUs (AMD EPYC).", "Our DFT code, r²SCAN single point (14 atoms, 3×3×3 k-mesh): 3 s on 4 vCPUs (Intel Xeon 6975P-C).", "Our DFT code, HSE06 single point with band energies (14 atoms, 3×3×3 k-mesh, bands at 1 k-point): 76 s on 16 vCPUs (AMD EPYC).", "Our DFT code, r²SCAN single point with band energies (14 atoms, 4×4×4 k-mesh, bands at 4 k-points): 6 s on 4 vCPUs (AMD EPYC).", "Our DFT code, r²SCAN DFPT Γ-point phonons, permittivity and Born charges with their ground state (14 atoms, 4×4×4 k-mesh, further k-points of its own for the field's response): 32 s on 16 vCPUs (AMD EPYC).", "pydefect, finite-size charge corrections, 19 runs: 2 to 4 s each on 4 vCPUs, summing to 42 s.", "Its runs, timed or not, include those on the perfect crystal, and the semilocal search for the defect's structures."]}}